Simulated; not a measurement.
{"formula": "Li5SnAs3", "space_group": "C2/c", "property": "orbital make-up of the electronic states", "method": {"name": "r²SCAN, with Löwdin's projections of the states", "program": "our DFT code", "known_error": "In our tests on 61 crystals, our DFT code and VASP agreed within 0.05 eV on a centre and 1 point on a share nine times in ten, but another choice of orbitals often changes a share by 10 to 60% of itself, and typically moves a centre by 0.1 eV, or by 0.3 for an early metal's d and 0.7 for a metal's p."}, "notes": ["Our DFT code projects the states on free atoms' orbitals, made orthogonal by Löwdin's method, and our own script averages over energy, so counts and shares are approximate.", "A shell's centre is the mean energy of the middle 80% of its filled states, over all its element's atoms, and its marks are the means around their 10% and 90% points. Its count includes its share of the bonds, so a formally empty shell has one too.", "Energies are from the Fermi level, and states are counted down to −17 eV. A shell may have gaps between its marks, so its centre is a mean and needn't be a level. Weight in a distant band can pull a mark far out, and the centre too.", "Densities of states are of both spins, and are converged to about 5%, except beside narrow peaks and in dips. Those at the Fermi level are averaged over about 0.1 eV, so beside a steep edge they take in its tail.", "The rest of the states lies in shells that aren't named, such as most elements' outer s, or in no orbital, as between the atoms. Most metals' empty p shells aren't projected on, so their neighbours' counts and shares take in part of that weight.", "These states are calculated without spin–orbit coupling, which would split Sn 5p."], "caution": "The crystal's structure or ground state is in some doubt; see the notes after the results.", "structure": {"cell": {"a": 13.707, "b": 6.168, "c": 8.762, "beta": 108.36}, "sites": [["Li", "4e", 0, 0.2484, 0.25], ["Li", "8f", 0.163, 0.2583, 0.5717], ["Li", "8f", 0.1694, 0.2541, 0.0882], ["Sn", "4e", 0, 0.7335, 0.25], ["As", "4a", 0, 0, 0], ["As", "8f", 0.1663, 0.4901, 0.8275]], "relaxed_in": "r²SCAN", "starting_structure": "a calculated one from the Alexandria database"}, "values": {"filled_shells": {"Sn 5s": {"electrons_per_atom": 1.3, "centre_eV": -7.86, "lower_mark_eV": -11.4, "upper_mark_eV": -4.7}, "Sn 5p": {"electrons_per_atom": 2.3, "centre_eV": null, "lower_mark_eV": null, "upper_mark_eV": -1.7}, "As 4s": {"electrons_per_atom": 1.7, "centre_eV": -10.06, "lower_mark_eV": -11.2, "upper_mark_eV": -6.1}, "As 4p": {"electrons_per_atom": 4.4, "centre_eV": -1.73, "lower_mark_eV": -4.0, "upper_mark_eV": -0.5}}, "states_at_the_fermi_level_per_eV_per_atom": 0.1, "mean_states_per_eV_per_atom_in_ranges_from_the_fermi_level": {"−1.5 to 0 eV": 0.52, "−0.3 to 0 eV": 0.2, "0 to 0.3 eV": 0.1, "0 to 1.5 eV": 0.096}, "shares_at_the_fermi_level_percent": {"As 4p": 82, "Sn 5p": 6, "Sn 5s": 6, "As 4s": 2, "the rest": 4}, "states_at_the_fermi_level_per_eV_per_atom_of_its_element": {"Sn 5s": 0.052, "Sn 5p": 0.058, "As 4s": 0.006, "As 4p": 0.25}}, "ground_state": {"method": "r²SCAN", "program": "our DFT code", "energy_above_hull_meV_per_atom": 9, "magnetic_order": "none"}, "notes_on_the_results": {"notes": ["Part of Sn 5p lies far down, among the s bands, which pull its lower mark down to −10.2 eV, and can pull its centre too, which comes out at −4.34 eV, so neither is given as a value.", "Within 1.5 eV of the Fermi level the density of states, per eV and atom and averaged over about 0.1 eV, is highest (0.70) at −1.05 eV. It stays above half of that from −2.38 to −0.28 eV, which reaches beyond those 1.5 eV. Within 1.5 eV of the Fermi level it is lowest (0.053) at +1.20 eV.", "The remaining notes are on the crystal's structure and ground state.", "The ground state's bands, in r²SCAN, touch or overlap only slightly, and that functional can close a real gap."]}, "run_times": {"this_property": ["Our DFT code, r²SCAN single point with density of states (18 atoms, 245 k-points, 1,152-point k-mesh for the density of states): 36 s on 16 vCPUs (AMD EPYC)."]}}